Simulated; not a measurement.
{"series": "Permittivity and gap: rutile TiO₂ with n times 1 Sc for Ti and 1 V for Ti, in the lowest arrangement found, stress-free", "what_changes": "the share", "about": "These values are gathered from the members' own records, and the series may have further members that aren't given here. A pair of members is compared in the methods that have both. The methods disagree on it if two put it in opposite orders, each by more than any stated margin, and it's otherwise too close to tell if one is within that margin. Signs are counted likewise. A percentage is null where the mean size is within the margin. Agreement between methods doesn't show that they're right.", "quantities": [{"quantity": "1000 over the mean static permittivity", "methods_and_checks": [{"for": ["n = 0"], "about": "DFT in VASP at 0 K, in small ordered cells, from structures that the learned potential PET-MAD proposed. Each functional has its own relaxations. A ferroelectric cell's permittivity is that of one frozen domain. So a dopant or strain that makes it more polar can lower it here, and yet raise it at room temperature, by bringing the Curie point nearer. No such permittivity has a check against measurements. Of the checks against measurements that bear on such cells, r²SCAN+rVV10 passed 1 and missed 2, as the members' records say. Undoped rutile TiO₂ is much too soft here. Its permittivity in r²SCAN+rVV10 is about 270 along a and 440 along c, against a measured 90 and 167 at room temperature, and 115 and 251 at 4 K (Samara and Peercy). So it probably turns polar too readily with strain or dopants. In PBEsol even the stress-free crystal distorts, by its vibration at (½, ½, ¼), which the real one doesn't."}, {"for": ["n = 1 in 16 formula units, Ti₁₄ScVO₃₂", "n = 1 in 8 formula units, Ti₆ScVO₁₆"], "about": "DFT in VASP at 0 K, in small ordered cells, from structures that the learned potential PET-MAD proposed. Each functional has its own relaxations. A ferroelectric cell's permittivity is that of one frozen domain. So a dopant or strain that makes it more polar can lower it here, and yet raise it at room temperature, by bringing the Curie point nearer. No such permittivity has a check against measurements. Of the checks against measurements that bear on such cells, r²SCAN+rVV10 passed 1 and missed 3, as the members' records say. It missed the check of changes with doping and alloying. A doped cell is one arrangement in one shape of cell, either of which can decide the sign of a change. Undoped rutile TiO₂ is much too soft here. Its permittivity in r²SCAN+rVV10 is about 270 along a and 440 along c, against a measured 90 and 167 at room temperature, and 115 and 251 at 4 K (Samara and Peercy). So it probably turns polar too readily with strain or dopants. In PBEsol even the stress-free crystal distorts, by its vibration at (½, ½, ¼), which the real one doesn't."}], "members": [{"member": "n = 0", "note": "Its own record lists a doubt.", "r²SCAN+rVV10": 3.1, "PBEsol": 2.1, "LDA": 4.1}, {"member": "n = 1 in 16 formula units, Ti₁₄ScVO₃₂", "note": "By formal charges, its ions' shifts give a polarisation in µC/cm² of 6.9 in r²SCAN+rVV10, 7.1 in PBEsol and 6.8 in the LDA. Its own record lists a doubt.", "r²SCAN+rVV10": 4.4, "PBEsol": 3.2, "LDA": 5.6}, {"member": "n = 1 in 8 formula units, Ti₆ScVO₁₆", "note": "By formal charges, its ions' shifts give a polarisation in µC/cm² of 15.5 in r²SCAN+rVV10, 15.4 in PBEsol and 14.2 in the LDA. Its own record lists a doubt.", "r²SCAN+rVV10": 16.0, "PBEsol": 15.1, "LDA": 15.2}], "agreement": {"margin": 0.4, "all methods": {"on_each_member's_sign": {"agree": 3, "disagree": 0}, "on_each_pair's_order": {"agree": 3, "disagree": 0}}, "PBEsol against r²SCAN+rVV10": {"on_each_member's_sign": {"agree": 3, "disagree": 0}, "on_each_pair's_order": {"agree": 3, "disagree": 0}, "mean_difference": -1.03, "mean_absolute_difference_as_percent_of_the_mean_size": 13.2, "mean_absolute_difference_in_changes_between_members_as_percent_of_their_mean_size": 2.3}, "LDA against r²SCAN+rVV10": {"on_each_member's_sign": {"agree": 3, "disagree": 0}, "on_each_pair's_order": {"agree": 3, "disagree": 0}, "mean_difference": 0.467, "mean_absolute_difference_as_percent_of_the_mean_size": 12.8, "mean_absolute_difference_in_changes_between_members_as_percent_of_their_mean_size": 15.5}}}, {"quantity": "the permittivity between fields of ±1 MV/cm along the most polarisable axis", "methods_and_checks": [{"for": ["n = 0"], "about": "DFT in VASP at 0 K, in small ordered cells, from structures that the learned potential PET-MAD proposed. Each functional has its own relaxations. Of the checks against measurements that bear on such cells, r²SCAN+rVV10 passed none and missed 1, as the members' records say."}, {"for": ["n = 1 in 16 formula units, Ti₁₄ScVO₃₂", "n = 1 in 8 formula units, Ti₆ScVO₁₆"], "about": "DFT in VASP at 0 K, in small ordered cells, from structures that the learned potential PET-MAD proposed. Each functional has its own relaxations. Of the checks against measurements that bear on such cells, r²SCAN+rVV10 passed none and missed 1, as the members' records say. A doped cell is one arrangement in one shape of cell, either of which can decide the sign of a change."}], "members": [{"member": "n = 0", "note": "Its own record lists a doubt.", "r²SCAN+rVV10": 304.0, "PBEsol": 415.0, "LDA": 272.0}, {"member": "n = 1 in 16 formula units, Ti₁₄ScVO₃₂", "note": "Its own record lists a doubt.", "r²SCAN+rVV10": 208.0, "PBEsol": 272.0, "LDA": 196.0}, {"member": "n = 1 in 8 formula units, Ti₆ScVO₁₆", "note": "Its own record lists a doubt.", "r²SCAN+rVV10": 73.4, "PBEsol": 80.1, "LDA": 78.3}], "agreement": {"margin": 8.2, "all methods": {"on_each_member's_sign": {"agree": 3, "disagree": 0}, "on_each_pair's_order": {"agree": 3, "disagree": 0}}, "PBEsol against r²SCAN+rVV10": {"on_each_member's_sign": {"agree": 3, "disagree": 0}, "on_each_pair's_order": {"agree": 3, "disagree": 0}, "mean_difference": 60.6, "mean_absolute_difference_as_percent_of_the_mean_size": 31.0, "mean_absolute_difference_in_changes_between_members_as_percent_of_their_mean_size": 45.2}, "LDA against r²SCAN+rVV10": {"on_each_member's_sign": {"agree": 3, "disagree": 0}, "on_each_pair's_order": {"agree": 3, "disagree": 0}, "mean_difference": -13.0, "mean_absolute_difference_as_percent_of_the_mean_size": 8.4, "mean_absolute_difference_in_changes_between_members_as_percent_of_their_mean_size": 16.0}}}, {"quantity": "the gap, in eV", "methods_and_checks": [{"for": ["n = 0"], "about": "DFT in VASP at 0 K, in small ordered cells, from structures that the learned potential PET-MAD proposed. Each functional has its own relaxations, but for the hybrids and any G₀W₀, which are on the r²SCAN+rVV10 structures. Of the checks against measurements that bear on such cells, HSE06 passed 1 and missed none, as the members' records say."}, {"for": ["n = 1 in 16 formula units, Ti₁₄ScVO₃₂", "n = 1 in 8 formula units, Ti₆ScVO₁₆"], "about": "DFT in VASP at 0 K, in small ordered cells, from structures that the learned potential PET-MAD proposed. Each functional has its own relaxations, but for the hybrids and any G₀W₀, which are on the r²SCAN+rVV10 structures. Of the checks against measurements that bear on such cells, HSE06 passed 1 and missed none, as the members' records say. A doped cell is one arrangement in one shape of cell, either of which can decide the sign of a change."}], "members": [{"member": "n = 0", "note": "Its own record lists a doubt.", "r²SCAN+rVV10": 2.21, "PBEsol": 1.87, "LDA": 1.84, "HSE06": 3.4, "dielectric-dependent hybrid": 3.0, "G₀W₀": 3.56}, {"member": "n = 1 in 16 formula units, Ti₁₄ScVO₃₂", "note": "Its own record lists a doubt.", "r²SCAN+rVV10": 1.98, "PBEsol": 1.73, "LDA": 1.66, "HSE06": 3.09, "dielectric-dependent hybrid": 2.8}, {"member": "n = 1 in 8 formula units, Ti₆ScVO₁₆", "note": "Its own record lists a doubt.", "r²SCAN+rVV10": 2.01, "PBEsol": 1.76, "LDA": 1.64, "HSE06": 3.16, "dielectric-dependent hybrid": 2.96}], "agreement": {"margin": 0.02, "all methods": {"on_each_member's_sign": {"agree": 3, "disagree": 0}, "on_each_pair's_order": {"agree": 2, "disagree": 0, "too_close_to_tell": 1}}, "PBEsol against r²SCAN+rVV10": {"on_each_member's_sign": {"agree": 3, "disagree": 0}, "on_each_pair's_order": {"agree": 3, "disagree": 0}, "mean_difference": -0.28, "mean_absolute_difference_as_percent_of_the_mean_size": 13.5, "mean_absolute_difference_in_changes_between_members_as_percent_of_their_mean_size": 39.1}, "LDA against r²SCAN+rVV10": {"on_each_member's_sign": {"agree": 3, "disagree": 0}, "on_each_pair's_order": {"agree": 2, "disagree": 0, "too_close_to_tell": 1}, "mean_difference": -0.353, "mean_absolute_difference_as_percent_of_the_mean_size": 17.1, "mean_absolute_difference_in_changes_between_members_as_percent_of_their_mean_size": 21.7}, "HSE06 against r²SCAN+rVV10": {"on_each_member's_sign": {"agree": 3, "disagree": 0}, "on_each_pair's_order": {"agree": 3, "disagree": 0}, "mean_difference": 1.15, "mean_absolute_difference_as_percent_of_the_mean_size": 55.6, "mean_absolute_difference_in_changes_between_members_as_percent_of_their_mean_size": 34.8}, "dielectric-dependent hybrid against r²SCAN+rVV10": {"on_each_member's_sign": {"agree": 3, "disagree": 0}, "on_each_pair's_order": {"agree": 3, "disagree": 0}, "mean_difference": 0.853, "mean_absolute_difference_as_percent_of_the_mean_size": 41.3, "mean_absolute_difference_in_changes_between_members_as_percent_of_their_mean_size": 69.6}}}]}